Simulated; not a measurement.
{"formula": "Sc3AsO7", "space_group": "C222_1", "property": "spin–orbit splittings at the band edges", "method": {"name": "r²SCAN with spin–orbit coupling", "program": "dft", "known_error": "In our tests on 11 semiconductors with no atom heavier than tellurium, r²SCAN's split-off energies were typically 5% under the measured ones (in Carrier and Wei, arXiv:cond-mat/0403409), while its gaps are usually too narrow, and its spin splittings have had only one test against measurement (Sakano et al., arXiv:1205.3005)."}, "notes": ["The bands, and so the gap, were made self-consistent with spin–orbit coupling, with no atom moved.", "Coordinates of k are in the reciprocal axes of the conventional cell.", "The remaining notes are on the crystal's structure and ground state.", "The gap in r²SCAN is typically 20 to 30% too narrow, by our tests."], "values": {"r²SCAN_gap_without_the_coupling_eV": 3.85, "r²SCAN_gap_with_the_coupling_eV": 3.85, "valence_top_at": "zone-boundary point k = (0, 1, 0)", "conduction_bottom_at": "Γ", "valence_spin_splitting_meV": 0, "valence_spin_splitting_coefficient_α_eV_Å": "under 0.05", "conduction_spin_splitting_meV": 0, "conduction_spin_splitting_coefficient_α_eV_Å": "under 0.05"}, "structure": {"cell": {"a": 6.989, "b": 9.729, "c": 6.885}, "sites": [["Sc", "4a", 0.0318, 0, 0], ["Sc", "8c", 0.2326, 0.268, 0.7546], ["As", "4a", 0.5018, 0, 0], ["O", "4b", 0, 0.1285, 0.25], ["O", "4b", 0, 0.5646, 0.25], ["O", "4b", 0, 0.8576, 0.25], ["O", "8c", 0.1806, 0.3718, 0.0362], ["O", "8c", 0.1964, 0.3775, 0.4708]], "relaxed_in": "r²SCAN", "starting_structure": "a calculated one from the Alexandria database"}, "ground_state": {"method": "r²SCAN", "program": "dft", "energy_above_hull_meV_per_atom": 18, "magnetic_order": "none"}, "notes_on_the_results": {"notes": ["Without the coupling, neither edge is a threefold level that lies clear of the other bands, so no split-off energy is given.", "Spins at the valence edge: the band's two branches lie within 1 meV of each other. Near the zone-boundary point k = (0, 1, 0) they have no splitting that is linear in k, or one with a coefficient under 0.05 eV Å.", "Spins at the conduction edge: the band's two branches lie within 1 meV of each other. Near Γ they have no splitting that is linear in k, or one with a coefficient under 0.05 eV Å. The fit gives about 0.007, which is too small to be resolved here."]}, "run_times": {"this_property": ["r²SCAN+SOC single point with band energies (22 atoms, 48 k-points, with a search for the band edges over many further k-points): 61 s on 16 vCPUs (AMD EPYC)."]}}